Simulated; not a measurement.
{"formula": "BaCO3", "space_group": "P2_1/m", "property": "band gap", "method": {"name": "HSE06, without phonons or spin–orbit coupling, but for the values that name the coupling", "program": "dft"}, "notes": ["HSE06's band edges were sought on its k-mesh, at points where the ground state's bands lie at or near their edges, and where its own levels pointed to a narrower gap. So a place that symmetry doesn't fix is usually taken from those bands, and is only rough.", "Coordinates of k are in the reciprocal axes of the conventional cell."], "structure": {"cell": {"a": 4.553, "b": 5.297, "c": 6.903, "beta": 109.53}, "sites": [["Ba", "2e", 0.1661, 0.25, 0.2704], ["C", "2e", 0.2435, 0.25, 0.7425], ["O", "2e", 0.0791, 0.25, 0.8629], ["O", "4f", 0.3177, 0.0395, 0.6778]], "relaxed_in": "r²SCAN", "starting_structure": "a calculated one from the Alexandria database"}, "values": {"band_gap_eV": 6.27, "gap_type": "indirect", "valence_top_at": "zone-boundary point k = (0.5, 0, −0.5)", "conduction_bottom_at": "zone-boundary point k = (0.5, 0, 0)", "least_direct_gap_eV": 6.41, "least_direct_gap_at": "near k = (0.38, 0, 0.13)", "band_gap_with_spin_orbit_eV": 6.27}, "ground_state": {"method": "r²SCAN", "program": "dft", "energy_above_hull_meV_per_atom": 15, "band_gap_eV": 5.02, "magnetic_order": "none"}, "notes_on_the_results": {"notes": ["Spin–orbit coupling doesn't change the gap in r²SCAN on this structure, and so is taken not to change HSE06's.", "The remaining notes are on the crystal's structure and ground state.", "The crystal lies 15 meV per atom above another structure of this formula, a measured one (COD 9013804) in space group Pnma."], "on_the_method": {"known_error": "In our tests on 19 crystals other than halides to which it gave over 6 eV, HSE06 missed the measured gap, mostly an edge of absorption, by 0.65 eV on average, and was usually too narrow."}}, "run_times": {"this_property": ["HSE06 single point with band energies (10 atoms, 36 k-points, bands at 5 k-points): 9 s on 16 vCPUs (AMD EPYC).", "r²SCAN+SOC single point with band energies (10 atoms, 60 k-points, with a search for the band edges over many further k-points): 11 s on 16 vCPUs (AMD EPYC).", "Together these used 5.3 vCPU-minutes.", "Of these, the runs added for a study of the band edges with spin–orbit coupling (methods run: r²SCAN+SOC) used 2.9 vCPU-minutes.", "A calculation may also rest on runs that weren't added for it."]}}